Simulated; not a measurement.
{"formula": "BaGe2As2", "space_group": "P4_2mc", "property": "large polarons", "method": {"name": "r²SCAN+rVV10, by Fröhlich's model and Feynman's solution of it, from the band masses, the Born charges and the vibrations at Γ, with the response to a field in r²SCAN", "program": "dft", "known_error": "In our tests on six simple semiconductors and halides, the electrons' coupling lay within 20% of the value that follows from measurements in five (listed by Devreese, arXiv:cond-mat/0004497) and was half of it in CuCl (whose measured phonon we took from memory), and holes, edges of d or f bands and compounds of Pb, Bi or Po weren't tested."}, "notes": ["Spin–orbit coupling is left out. Where an edge is made of the levels of As, other than s levels, it can change that carrier's mass severalfold, and the other values change with the mass.", "Masses are in electron masses, at the polar phonons' energy from each band edge, and α is the Fröhlich coupling. The model leaves out short-range forces, which can trap a carrier whatever its α.", "Here k is in the reciprocal vectors of the cell that is given."], "caution": "Some of these results are doubtful; see the notes after them.", "structure": {"cell": {"a": 7.815, "c": 8.663}, "sites": [["Ba", "2a", 0, 0, 0], ["Ba", "2c", 0, 0.5, 0.023], ["Ge", "4e", 0.1633, 0.5, 0.6076], ["Ge", "4e", 0.3346, 0.5, 0.3673], ["As", "8f", 0.2307, 0.2457, 0.7555]], "relaxed_in": "r²SCAN+rVV10", "starting_structure": "a measured one from the Crystallography Open Database"}, "values": {"electron_frohlich_coupling": 0.464, "electron_polaron_binding_meV": 7.9, "electron_polaron_mass_m_e": 0.31, "hole_frohlich_coupling": 0.443, "hole_polaron_binding_meV": 7.5, "hole_polaron_mass_m_e": 0.29, "mean_longitudinal_polar_phonon_meV": 17}, "ground_state": {"method": "r²SCAN+rVV10", "program": "dft", "energy_above_hull_meV_per_atom": 0, "magnetic_order": "none"}, "notes_on_the_results": {"notes": ["ε∞ is 12.36 and ε₀ is 19.3, and 1/ε∞ − 1/ε₀, as a mean over directions, is 0.0292. The longitudinal polar modes that screen most lie between 9 and 33 meV. One mean stands for them only roughly.", "Electrons, at a point near k = (0.3, 0, 0): the conductivity mass is 0.29, and α uses ⟨√m⟩² = 0.30. Summed over the polar modes, α is 0.46, and with a mean phonon of 17 meV the length √(ħ/2mω) is 27.5 Å. The polaron is bound by 7.9 meV, and its mass is 0.31.", "Holes, at Γ: the conductivity mass is 0.27, and α uses ⟨√m⟩² = 0.27. Summed over the polar modes, α is 0.44, and with a mean phonon of 17 meV the length √(ħ/2mω) is 28.9 Å. The polaron is bound by 7.5 meV, and its mass is 0.29.", "With so narrow a calculated gap, ε∞ and a light band's mass can be far off, and the polarons' values with them.", "The remaining notes are on the crystal's structure and ground state.", "In r²SCAN+rVV10, a gap as narrow as this crystal's is often half the real one, or less."]}, "run_times": {"this_property": ["r²SCAN+rVV10 finite-difference Γ-point phonons with their ground state (20 atoms, 5×5×5 k-mesh): 9.1 min on 16 vCPUs (AMD EPYC).", "r²SCAN DFPT permittivity and Born charges with their ground state (20 atoms, 5×5×5 k-mesh, further k-points of its own for the field's response): 3.7 min on 16 vCPUs (AMD EPYC).", "r²SCAN+rVV10 single point with band energies, 2 runs (20 atoms, 48 k-points): 21 s (bands at 49 k-points) and 48 s (bands at 98 k-points) on 16 vCPUs (AMD EPYC).", "Together these used 3.7 vCPU-hours."]}}